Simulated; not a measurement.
{"formula": "Na14Cd2O9", "space_group": "P-3", "property": "point defect", "of": {"defect": "interstitial O"}, "method": {"name": "HSE06 supercell at one k-point, with the atoms held where r²SCAN left them after a search in PBEsol, and corrected for its size", "program": "VASP 6.6.1, with our DFT code for the band gap and the permittivities, and pydefect 0.10.1 for the correction"}, "notes": ["Charges from +2 to −2 were calculated, in a supercell of 75 atoms whose images lie 11.5 Å apart. There, at one mean-value k-point, away from Γ, VASP relaxed 20 defect structures with PBEsol, and then, with r²SCAN, the best at each charge that the defect held. A relaxation stops, often at its first step in the second functional, once it is predicted to gain under 4 meV more in the first or 8 meV in the second, and that gain is counted. One that runs out of steps may have up to 50 meV left. The size correction (after Kumagai and Oba) uses a static permittivity of 6.6 to 7.7 by axis.", "Each charge's spin was chosen at a k-point that splits degenerate levels, and in PBEsol unless another came close there, so a higher one may be the true one. Only its likeliest places were calculated, so a lower one may have been missed. Only the nearest neighbours are listed, so longer bonds may be left out.", "The remaining notes are on the crystal's structure and ground state.", "The gap of an oxide of Zn, Cd, In or tetravalent Sn in r²SCAN is often half the real one."], "caution": "Some of these results are doubtful; see the notes after them.", "values": {"host_band_gap_eV": 2.89, "stable_charges": [1, 0], "transition_levels": [{"charges": "+1/0", "above_valence_band_eV": 0.18, "below_conduction_band_eV": 2.7}]}, "structure": {"cell": {"a": 6.728, "c": 9.374}, "sites": [["Na", "2c", 0, 0, 0.2539], ["Na", "6g", 0.0411, 0.3583, 0.0922], ["Na", "6g", 0.0609, 0.6867, 0.4094], ["Cd", "2d", "1/3", "2/3", 0.7403], ["O", "1a", 0, 0, 0], ["O", "2d", "1/3", "2/3", 0.9753], ["O", "6g", 0.0388, 0.6947, 0.6598]], "relaxed_in": "r²SCAN", "starting_structure": "a calculated one from the Materials Project"}, "ground_state": {"method": "r²SCAN", "program": "our DFT code", "energy_above_hull_meV_per_atom": 2, "magnetic_order": "none"}, "notes_on_the_results": {"notes": ["VASP then ran HSE06 on four of the defect's structures and on the perfect cell, with the atoms held. Those are the states that were stable in r²SCAN or might become so, and the hybrid hasn't tested any other charge. The valence-band top is the perfect cell's highest level, moved by r²SCAN's step from its k-point to the true top, and the gap of 2.9 eV is HSE06's by our DFT code.", "As the Fermi level rises through the gap, the defect's charge goes from +1 to 0. (+1/0) lies 0.18 eV above the valence-band top and 2.70 eV below the conduction-band bottom. No negative state was found to be stable in the gap (though the crossing (0/−1) lies only 0.15 eV inside the conduction band).", "Counting from the valence-band top, the study from r²SCAN's energies, in the same gap, has (+1/0) at 0.59 eV; (0/−1) at 2.75 eV.", "At a charge of 0, it has 1 O at 1.51 Å, and one O atom has moved 0.8 Å away from it. At a charge of +1, with one unpaired electron and 65% of the atoms' spin on two O, it has 1 O at 1.45 Å, and one O atom has moved 0.7 Å away from it.", "At a charge of +1, HSE06 leaves a force of 2.7 eV/Å, net of any in the perfect cell, on an atom, so that state might gain up to some tenths of an eV by relaxing.", "In the study in r²SCAN, the last hole at a charge of +1 is bound hardly more deeply, if at all, than one that traps itself in the perfect crystal, which gains 0.66 eV with its self-interaction avoided. So it may belong or pass to the host, and that charge may not be stable. HSE06 often makes so wide a gap too narrow, by a few tenths of an eV or, in the widest, by over 2 eV, so levels may lie further from one edge or both than is given, and one just inside the true gap may be missed."], "on_the_method": {"known_error": "This sort of defect wasn't checked systematically, but donors' levels deeper than 0.1 eV were 0.3 eV from measured ones on average, and anion vacancies' 0.5 eV."}}, "run_times": {"this_property": ["Our DFT code, r²SCAN single point (25 atoms, 24 k-points): 13 s on 4 vCPUs (AMD EPYC).", "Our DFT code, HSE06 single point (25 atoms, 24 k-points): 55 s on 16 vCPUs (AMD EPYC).", "Our DFT code, r²SCAN single point with band energies (25 atoms, 48 k-points, bands at 4 k-points): 16 s on 4 vCPUs (AMD EPYC).", "Our DFT code, r²SCAN DFPT Γ-point phonons, permittivity and Born charges with their ground state (25 atoms, 48 k-points, further k-points of its own for the field's response): 73 s on 16 vCPUs (AMD EPYC).", "pydefect, finite-size charge corrections, 20 runs: 2 to 3 s each on 4 vCPUs, summing to 48 s.", "Its runs, timed or not, include those on the perfect crystal, and the semilocal search for the defect's structures."]}}